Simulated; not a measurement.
{"formula": "GdZnAsO", "space_group": "P4/nmm", "property": "altermagnetism and spin splitting", "method": {"name": "r²SCAN", "program": "dft", "known_error": "Its classing of a given order agreed with a second analysis for all 137 antiferromagnets in our tests, so it is as sure as the calculated order and structure."}, "notes": ["In the calculated order, spins are opposed in all of the Gd–Gd pairs at 3.60 Å and in none at 3.97 Å. The real crystal's pattern can be another.", "The remaining notes are on the crystal's structure and ground state.", "The gap in r²SCAN is typically 20 to 30% too narrow, by our tests.", "r²SCAN can choose the wrong magnetic order, or give one to a crystal that really has none."], "values": {"is_altermagnet": false, "largest_spin_moment_within_a_sphere_μB": 6.85}, "structure": {"origin_choice": 2, "cell": {"a": 3.967, "c": 8.923}, "sites": [["Gd", "2c", 0.25, 0.25, 0.3738], ["Zn", "2a", 0.75, 0.25, 0], ["As", "2c", 0.25, 0.25, 0.822], ["O", "2b", 0.75, 0.25, 0.5]], "relaxed_in": "r²SCAN", "starting_structure": "a calculated one from the Materials Project"}, "ground_state": {"method": "r²SCAN", "program": "dft", "energy_above_hull_meV_per_atom": 0, "magnetic_order": "antiferromagnetic"}, "notes_on_the_results": {"notes": ["It isn't an altermagnet, since an inversion takes one spin's atoms to the other's, which makes the two spins' bands the same at every k-point. None of the orders that were searched is one."]}}